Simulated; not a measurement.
{"formula": "Rb2YIO6", "space_group": "R-3m", "property": "relaxed structure and formation energy", "method": {"name": "r²SCAN", "program": "dft", "known_error": "On oxides and halides in our tests, it missed measured formation enthalpies by 0.07 eV per atom and volumes by 1% on average. Its competing phases and elements may have used any of our builds. Put on one zero, their energies agreed within 0.13 meV per atom in nine of ten, but about one magnetic run in fifty ended in another state."}, "notes": ["A learned potential took the relaxation's first steps, and DFT finished it. No distortion of lower symmetry was looked for, except any that an order of spins or orbitals brings, so the crystal may be unstable against one.", "The values with spin–orbit coupling rest on a further run, with no atom moved. All the others leave it out.", "The hull is built from a list of measured and predicted phases of these elements, in the same method. Most of those were relaxed by a learned potential and then loosely by DFT, which in a few left the potential's cell as it was.", "In our tests the cohesive energies of 22 transition metals missed by 0.4 eV per atom on average, and a compound carries its elements' errors in proportion.", "A label such as Rb1 counts that element's sites, in the structure's order.", "The formation energy is relative to bcc Rb, hcp Y (ferromagnetic in r²SCAN, unlike the real metal; the moments lower that metal by about 40 meV per Y atom), solid I₂ and O₂ molecules.", "The gap in r²SCAN is typically 20 to 30% too narrow, by our tests."], "values": {"formation_energy_eV_per_atom": -1.806, "energy_above_hull_meV_per_atom": 27, "cohesive_energy_eV_per_atom": 4.2, "band_gap_eV": 2.79, "gap_is_direct": true, "least_direct_gap_eV": 2.79, "density_g_per_cm3": 4.96, "volume_Å3_per_atom": 16.17, "magnetic_order": "none", "formation_energy_with_spin_orbit_eV_per_atom": -1.797, "band_gap_with_spin_orbit_eV": 2.8, "least_direct_gap_with_spin_orbit_eV": 2.8, "dimensions_of_bonding": 3, "is_polar": false, "nearest_neighbours_Å": {"I–O": 1.88, "Y–O": 2.2, "Rb–O": 2.81}, "neighbours": {"Rb1": "12 O (3 at 2.99, 6 at 3.09 and 3 at 3.26 Å) [RbO₁₂ anticuboctahedron]", "Rb2": "12 O (3 at 2.81, 6 at 3.18 and 3 at 3.56 Å) and 3 Y at 3.55 Å [distorted RbO₁₂ cuboctahedron]", "Y": "6 O (3 at 2.20 and 3 at 2.34 Å) [YO₆ octahedron, angles 67 to 104°]", "I1 and I2": "6 O at 1.88 to 1.89 Å [IO₆ octahedron, angles 86 to 94°]", "O1": "1 I at 1.89 Å, 1 Y at 2.34 Å and 4 Rb (1 at 2.81, 1 at 2.99 and 2 at 3.09 Å)", "O2": "1 I at 1.88 Å, 1 Y at 2.20 Å and 4 Rb (2 at 3.18, 1 at 3.26 and 1 at 3.56 Å)"}, "lowest_mixture_of_other_formulas": [{"formula": "Rb3IO5", "space_group": "Cmcm", "share_of_atoms": 0.6, "formation_energy_eV_per_atom": -1.237, "structure_is_from": "the Materials Project"}, {"formula": "Y3IO8", "space_group": "P2_1/c", "share_of_atoms": 0.4, "formation_energy_eV_per_atom": -2.652, "structure_is_by_analogy": true}], "energy_above_that_mixture_meV_per_atom": -3}, "structure": {"cell": {"a": 6.14, "c": 29.706}, "sites": [["Rb", "6c", 0, 0, 0.1326], ["Rb", "6c", 0, 0, 0.2704], ["Y", "6c", 0, 0, 0.4002], ["I", "3a", 0, 0, 0], ["I", "3b", 0, 0, 0.5], ["O", "18h", 0.1402, 0.8598, 0.4609], ["O", "18h", 0.1455, 0.8545, 0.0362]], "relaxed_in": "r²SCAN", "before_relaxation": {"source": "a calculated one from the Alexandria database", "space_group": "R-3m", "cell": {"a": 6.223, "c": 30.04}, "sites": [["Rb", "6c", 0, 0, 0.1328], ["Rb", "6c", 0, 0, 0.2699], ["Y", "6c", 0, 0, 0.4001], ["I", "3a", 0, 0, 0], ["I", "3b", 0, 0, 0.5], ["O", "18h", 0.1399, 0.8601, 0.4608], ["O", "18h", 0.1458, 0.8542, 0.0362]]}}, "notes_on_the_results": {"notes": ["Through its 6 O, Y shares a face with 1 I, and corners with 3 I. Through its 6 O, I1 shares corners with 6 Y. Through its 6 O, I2 shares faces with 2 Y. That count leaves out Rb.", "The crystal lies 27 meV per atom above another structure of this formula, one from our own calculations in space group Fm-3m. That structure has a formation energy of −1.833 eV per atom and 14.4 Å³ per atom, and is listed with 10 atoms in its primitive cell. On its own mesh of k-points, that structure's gap is 2.9 eV in r²SCAN.", "No moments survive from a start with parallel spins.", "The band gap is direct, at Γ."]}, "run_times": {"relaxation_and_ground_state": ["The learned potential PET-MAD, first guess at the structure, which DFT may not use (20 atoms): 11 s on 4 vCPUs (AMD EPYC).", "r²SCAN single point, 3 runs (20 atoms): from 9 s (25 k-points) to 20 s (32 k-points, spin-polarised) on 4 vCPUs (Intel Xeon), summing to 48 s.", "r²SCAN relaxation (20 atoms, 32 k-points, 6 steps): 24 s on 4 vCPUs (Intel Xeon).", "r²SCAN single point with band energies (20 atoms, 32 k-points, bands at 39 k-points): 13 s on 16 vCPUs (Intel Xeon).", "r²SCAN single point with band energies (20 atoms, 32 k-points, bands at 3 k-points): 11 s on 4 vCPUs (Intel Xeon).", "r²SCAN+SOC single point with band energies (20 atoms, 25 k-points, bands at 8 k-points): 5 s on 16 vCPUs (AMD EPYC).", "Together these used 11 vCPU-minutes."]}}